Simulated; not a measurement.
{"formula": "ZrTa2", "space_group": "P6_3/mmc", "property": "electric field gradients and quadrupole couplings", "method": {"name": "r²SCAN", "program": "dft", "known_error": "In our tests on 74 crystals, 83 quadrupole couplings of various elements lay typically 10% from the measured ones, and within 25% four times in five, though small ones can be far off."}, "notes": ["The gradients are for atoms at rest. Vzz is the tensor's principal value of largest size. A coupling is the size of eQVzz/h, for the isotope's tabulated quadrupole moment Q (Stone, IAEA, INDC(NDS)-0833, 2021). A site's number counts its element's sites in the structure's order.", "Spin–orbit coupling is left out, which can move the gradients at and beside Ta. In our tests it moved some heavy elements' by next to nothing, and Bi's in Bi₂Se₃ by over half."], "caution": "Some of these results are doubtful; see the notes after them.", "values": {"sites": {"Zr": {"Vzz_1e21_V_per_m2": -0.64, "asymmetry": 0.0, "isotope": "91Zr", "quadrupole_coupling_size_MHz": 2.71, "highest_NQR_line_MHz": 0.813}, "Ta1": {"Vzz_1e21_V_per_m2": 19.9, "asymmetry": 0.0, "Vzz_axis": "along c", "isotope": "181Ta", "quadrupole_coupling_size_MHz": 1524, "highest_NQR_line_MHz": 326}, "Ta2": {"Vzz_1e21_V_per_m2": 3.42, "asymmetry": 0.82, "Vzz_axis": "at right angles to c", "isotope": "181Ta", "quadrupole_coupling_size_MHz": 262, "highest_NQR_line_MHz": 52.2}}}, "structure": {"cell": {"a": 5.573, "c": 8.943}, "sites": [["Zr", "4f", "1/3", "2/3", 0.0634], ["Ta", "2a", 0, 0, 0], ["Ta", "6h", 0.8296, 0.6592, 0.25]], "relaxed_in": "r²SCAN", "starting_structure": "a calculated one from the Open Quantum Materials Database"}, "ground_state": {"method": "r²SCAN", "program": "dft", "energy_above_hull_meV_per_atom": 62, "magnetic_order": "none"}, "notes_on_the_results": {"notes": ["At Ta2, a coarser mesh of k-points changes the gradient by 6%.", "By Löwdin's projections, Ta1's d orbitals hold 4.24 electrons, and dxy + dx²−y² − (dxz + dyz)/2 − dz² is −0.19, with z along the axis of Vzz; Ta2's d orbitals hold 4.20 electrons, and dxy + dx²−y² − (dxz + dyz)/2 − dz² is −0.11, with z along the axis of Vzz. These counts move charge from anions to cations, so they compare only between sites with like neighbours, and to about 0.03 electron. A positive imbalance makes Vzz more positive, but uneven p orbitals, which aren't counted, often outweigh it.", "At Zr, a coarser mesh of k-points may change the gradient by up to a quarter, or by 0.04 × 10²¹ V/m² where it is small.", "Where the asymmetry is near 1, Vzz's sign and axis say little."]}, "run_times": {"this_property": ["r²SCAN single point with electric field gradients (12 atoms, 1,008 k-points): 9 s on 16 vCPUs (AMD EPYC).", "r²SCAN single point with electric field gradients (12 atoms, 486 k-points): 19 s on 4 vCPUs (AMD EPYC).", "r²SCAN single point (12 atoms, 486 k-points): 28 s on 4 vCPUs (AMD EPYC).", "Together these used 5.5 vCPU-minutes."]}}